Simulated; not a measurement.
{"formula": "BaMg2Se3", "space_group": "Immm", "property": "surface energy and band edges", "of": {"face": "(0 1 1)", "termination": "half a plane of Ba, with Se at 1.00 Å beneath it as cut"}, "method": {"name": "r²SCAN+rVV10 on a slab, with HSE06 for the band edges that are marked so", "program": "dft", "known_error": "In our tests on ten faces, ionisation energies were on average 0.4 eV off in HSE06 and 0.8 in r²SCAN, and up to 1.1 and 1.7 too low (MgO), and seven faces' affinities 0.3 and 0.4 eV off on average, and up to 0.9 and 1.2; the surface energy is untested."}, "notes": ["The cut leaves half of one plane on each side, and a face that ends in a whole plane can have very different values.", "The cut breaks 12.9 Ba–Se (3.40 to 3.45 Å) and 6.5 Mg–Se (2.73 Å) bonds per nm², for the two new faces together.", "The slab is bare and stoichiometric. A learned potential (PET-OMat) chose its cut and starting positions, from which r²SCAN+rVV10 relaxed it, with its middle held. A reconstruction may have been missed.", "The remaining notes are on the crystal's structure and ground state.", "The gap in r²SCAN+rVV10 is typically 20 to 30% too narrow, by our tests."], "values": {"surface_energy_J_per_m2": 0.59, "ionisation_energy_eV": 4.1, "electron_affinity_eV": 2.12, "ionisation_energy_hse06_eV": 4.35, "electron_affinity_hse06_eV": 1.92, "gap_at_face_eV": 1.97, "tensile_surface_stress_averaged_over_directions_N_per_m": 0.5, "outer_atoms_move_out_from_slab_middle_A": {"Ba": -0.53}}, "structure": {"cell": {"a": 4.222, "b": 5.46, "c": 13.593}, "sites": [["Ba", "2a", 0, 0, 0], ["Mg", "4i", 0, 0, 0.31], ["Se", "2c", 0.5, 0.5, 0], ["Se", "4j", 0.5, 0, 0.1963]], "relaxed_in": "r²SCAN+rVV10", "starting_structure": "a calculated one from the Alexandria database", "slab": {"atoms": 48, "thickness_A": 20.3, "surface_cell": {"a": 7.62, "b": 8.44, "gamma": 106.1}}}, "ground_state": {"method": "r²SCAN+rVV10", "program": "dft", "energy_above_hull_meV_per_atom": 34, "magnetic_order": "none"}, "run_times": {"this_property": ["The learned potential PET-OMat, first guess at the structure, which DFT may not use (6 atoms): 8 s on 4 vCPUs (AMD EPYC).", "The learned potential PET-OMat, screening and relaxations of candidate slabs, 3 runs (at most 128 atoms): from 32 s (1 face) to 3.2 min (13 faces) on 16 vCPUs (AMD EPYC), summing to 4.5 min.", "r²SCAN+rVV10 relaxation in a fixed cell, 5 runs (cell with vacuum): from 13 s (18 atoms, 12 k-points, 5 steps) to 56 s (48 atoms, 6 k-points, 4 steps) on 16 vCPUs, summing to 2.6 min.", "r²SCAN+rVV10 relaxation in a fixed cell (12 atoms, 12 k-points, cell with vacuum, 4 steps): 39 s on 4 vCPUs (Intel Xeon).", "r²SCAN+rVV10 single point, 5 runs (cell with vacuum): from 16 s (30 atoms, 10 k-points) to 36 s (36 atoms, 4 k-points) on 16 vCPUs (Intel Xeon), summing to 2.4 min.", "r²SCAN+rVV10 single point, 8 runs: from 6 s (6 atoms, 90 k-points) to 31 s (18 atoms, 20 k-points, cell with vacuum) on 4 vCPUs (Intel Xeon), summing to 2.0 min.", "r²SCAN+rVV10 single point with band energies, 3 runs (cell with vacuum): from 26 s (18 atoms, 20 k-points, bands at 33 k-points) to 62 s (42 atoms, 10 k-points, bands at 21 k-points) on 16 vCPUs, summing to 2.3 min.", "r²SCAN+rVV10 single point with band energies, 2 runs (6 atoms, bands at 1 k-point): 6 s (72 k-points) and 9 s (48 k-points) on 4 vCPUs (Intel Xeon).", "HSE06 single point with band energies (6 atoms, 72 k-points, bands at 3 k-points): 13 s on 16 vCPUs (AMD EPYC).", "HSE06 single point, 3 runs (cell with vacuum): from 14 s (12 atoms, 9 k-points) to 2.1 min (36 atoms, 4 k-points) on 16 vCPUs (Intel Xeon), summing to 3.0 min.", "Together these used 4.2 vCPU-hours.", "These runs were for 3 cuts of its faces together."]}}